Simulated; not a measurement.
{"series": "Wet etching by acetic acid, with 3 further water molecules: M(OH)₂(H₂O)–PH₂", "what_changes": "the element M", "about": "These values are gathered from the members' own records, and the series may have further members that aren't given here. A pair of members is compared in the methods that have both. The methods disagree on it if two put it in opposite orders, each by more than any stated margin, and it's otherwise too close to tell if one is within that margin. Signs are counted likewise. A percentage is null where the mean size is within the margin. Agreement between methods doesn't show that they're right.", "quantities": [{"quantity": "the free-energy barrier at 25 °C, in kJ/mol, as the largest rise from the separate reactants, their complex or an intermediate", "methods_and_checks": ["Each cluster is a free molecule, whose name gives the bond that breaks after a dash, or as atoms 1 and 2 of its SMILES, and one step's rate isn't a film's etch rate. The functionals' values are def2-TZVPD single points by PySCF 2.15.1, in SMD water unless another continuum is named, on B3LYP-D4's structures, which a learned potential proposed, and with B3LYP-D4's vibrations. Any CCSD(T) is Psi4 1.11's DLPNO, with MP2's correction to the basis limit and ωB97M-V's solvation. The separate reactants are the cluster alone, and the etchant with its waters, each at 1 mol/L but for water, which is pure. Every method's barrier is along the path whose top is the lowest found by ωB97M-V, though it may start from a minimum beside that path, and every method's highest free energy is on that same path, which needn't be the lowest by the other methods. These calculations missed their check against measurements. ωB97M-V's barriers are 13 kJ/mol (17%) off on average for molecules in water, and order 49 of 53 clearly different pairs rightly, but its differences are about as far off as the measured ones are large. Against films' etch rates it's 27 kJ/mol (30%) off for Si, Ge and their compounds, and 44 (54%) too low for metals' oxides. It orders only 24 of 35 clear pairs of films rightly, and wrongly makes nitride faster than silica in dilute HF, and Ge slower than Si in H₂O₂.", "A metal starts with at most four neighbours here, fewer than it has in many solids, and so may react far more easily than its film. Its levels include its uptake of water, which is taken to be fast, so they aren't like for like with a nonmetal's. It can take up only the case's own few waters, which it shares with any second metal, so it may still have too few."], "members": [{"member": "Ga(OH)₂(H₂O)–PH₂", "note": "Binding first.", "ωB97M-V": 73.6, "PBE0-D3(BJ)": 59.9, "r²SCAN-D4": 56.5, "LC-ωPBE-D3(BJ)": 58.0, "ωB97M-V in C-PCM": 72.7}, {"member": "In(OH)₂(H₂O)–PH₂", "note": "Binding first.", "ωB97M-V": 98.1, "PBE0-D3(BJ)": 93.2, "r²SCAN-D4": 80.5, "LC-ωPBE-D3(BJ)": 86.3, "ωB97M-V in C-PCM": 95.7}], "agreement": {"margin": 4.0, "all methods": {"on_each_member's_sign": {"agree": 2, "disagree": 0}, "on_each_pair's_order": {"agree": 1, "disagree": 0}}, "PBE0-D3(BJ) against ωB97M-V": {"on_each_member's_sign": {"agree": 2, "disagree": 0}, "on_each_pair's_order": {"agree": 1, "disagree": 0}, "mean_difference": -9.3, "mean_absolute_difference_as_percent_of_the_mean_size": 10.8, "mean_absolute_difference_in_changes_between_members_as_percent_of_their_mean_size": 35.9}, "r²SCAN-D4 against ωB97M-V": {"on_each_member's_sign": {"agree": 2, "disagree": 0}, "on_each_pair's_order": {"agree": 1, "disagree": 0}, "mean_difference": -17.3, "mean_absolute_difference_as_percent_of_the_mean_size": 20.2, "mean_absolute_difference_in_changes_between_members_as_percent_of_their_mean_size": 2.0}, "LC-ωPBE-D3(BJ) against ωB97M-V": {"on_each_member's_sign": {"agree": 2, "disagree": 0}, "on_each_pair's_order": {"agree": 1, "disagree": 0}, "mean_difference": -13.7, "mean_absolute_difference_as_percent_of_the_mean_size": 16.0, "mean_absolute_difference_in_changes_between_members_as_percent_of_their_mean_size": 15.5}, "ωB97M-V in C-PCM against ωB97M-V": {"on_each_member's_sign": {"agree": 2, "disagree": 0}, "on_each_pair's_order": {"agree": 1, "disagree": 0}, "mean_difference": -1.65, "mean_absolute_difference_as_percent_of_the_mean_size": 1.9, "mean_absolute_difference_in_changes_between_members_as_percent_of_their_mean_size": 6.1}}}, {"quantity": "the path's highest free energy above the separate reactants at 25 °C, in kJ/mol", "methods_and_checks": ["Each cluster is a free molecule, whose name gives the bond that breaks after a dash, or as atoms 1 and 2 of its SMILES, and one step's rate isn't a film's etch rate. The functionals' values are def2-TZVPD single points by PySCF 2.15.1, in SMD water unless another continuum is named, on B3LYP-D4's structures, which a learned potential proposed, and with B3LYP-D4's vibrations. Any CCSD(T) is Psi4 1.11's DLPNO, with MP2's correction to the basis limit and ωB97M-V's solvation. The separate reactants are the cluster alone, and the etchant with its waters, each at 1 mol/L but for water, which is pure. Every method's barrier is along the path whose top is the lowest found by ωB97M-V, though it may start from a minimum beside that path, and every method's highest free energy is on that same path, which needn't be the lowest by the other methods. These calculations missed their check against measurements. ωB97M-V's barriers are 13 kJ/mol (17%) off on average for molecules in water, and order 49 of 53 clearly different pairs rightly, but its differences are about as far off as the measured ones are large. Against films' etch rates it's 27 kJ/mol (30%) off for Si, Ge and their compounds, and 44 (54%) too low for metals' oxides. It orders only 24 of 35 clear pairs of films rightly, and wrongly makes nitride faster than silica in dilute HF, and Ge slower than Si in H₂O₂.", "A metal starts with at most four neighbours here, fewer than it has in many solids, and so may react far more easily than its film. Its levels include its uptake of water, which is taken to be fast, so they aren't like for like with a nonmetal's. It can take up only the case's own few waters, which it shares with any second metal, so it may still have too few."], "members": [{"member": "Ga(OH)₂(H₂O)–PH₂", "ωB97M-V": 51.8, "PBE0-D3(BJ)": 32.5, "r²SCAN-D4": 27.4, "LC-ωPBE-D3(BJ)": 36.9, "ωB97M-V in C-PCM": 45.4}, {"member": "In(OH)₂(H₂O)–PH₂", "ωB97M-V": 53.8, "PBE0-D3(BJ)": 44.7, "r²SCAN-D4": 27.2, "LC-ωPBE-D3(BJ)": 42.3, "ωB97M-V in C-PCM": 38.2}], "agreement": {"margin": 4.0, "all methods": {"on_each_member's_sign": {"agree": 2, "disagree": 0}, "on_each_pair's_order": {"agree": 0, "disagree": 1}}, "PBE0-D3(BJ) against ωB97M-V": {"on_each_member's_sign": {"agree": 2, "disagree": 0}, "on_each_pair's_order": {"agree": 0, "disagree": 0, "too_close_to_tell": 1}, "mean_difference": -14.2, "mean_absolute_difference_as_percent_of_the_mean_size": 26.9, "mean_absolute_difference_in_changes_between_members_as_percent_of_their_mean_size": null}, "r²SCAN-D4 against ωB97M-V": {"on_each_member's_sign": {"agree": 2, "disagree": 0}, "on_each_pair's_order": {"agree": 0, "disagree": 0, "too_close_to_tell": 1}, "mean_difference": -25.5, "mean_absolute_difference_as_percent_of_the_mean_size": 48.3, "mean_absolute_difference_in_changes_between_members_as_percent_of_their_mean_size": null}, "LC-ωPBE-D3(BJ) against ωB97M-V": {"on_each_member's_sign": {"agree": 2, "disagree": 0}, "on_each_pair's_order": {"agree": 0, "disagree": 0, "too_close_to_tell": 1}, "mean_difference": -13.2, "mean_absolute_difference_as_percent_of_the_mean_size": 25.0, "mean_absolute_difference_in_changes_between_members_as_percent_of_their_mean_size": null}, "ωB97M-V in C-PCM against ωB97M-V": {"on_each_member's_sign": {"agree": 2, "disagree": 0}, "on_each_pair's_order": {"agree": 0, "disagree": 0, "too_close_to_tell": 1}, "mean_difference": -11.0, "mean_absolute_difference_as_percent_of_the_mean_size": 20.8, "mean_absolute_difference_in_changes_between_members_as_percent_of_their_mean_size": null}}}, {"quantity": "the free energy of the whole reaction with the neutral reagent, between separate molecules with no explicit water at 25 °C, in kJ/mol", "methods_and_checks": ["Each cluster is a free molecule, whose name gives the bond that breaks after a dash, or as atoms 1 and 2 of its SMILES, and one step's rate isn't a film's etch rate. The functionals' values are def2-TZVPD single points by PySCF 2.15.1, in SMD water unless another continuum is named, on B3LYP-D4's structures, which a learned potential proposed, and with B3LYP-D4's vibrations. Any CCSD(T) is Psi4 1.11's DLPNO, with MP2's correction to the basis limit and ωB97M-V's solvation. The separate reactants are the cluster alone, and the etchant with its waters, each at 1 mol/L but for water, which is pure.", "Against eight measured equilibria, ωB97M-V's net reactions are 28 kJ/mol (109%) too favourable for the four in which HF replaces a borate's OH, and 6 (47%) off on average for the rest."], "members": [{"member": "Ga(OH)₂(H₂O)–PH₂", "ωB97M-V": -33.5, "PBE0-D3(BJ)": -27.3, "r²SCAN-D4": -35.8, "LC-ωPBE-D3(BJ)": -32.8, "CCSD(T)": -29.0, "ωB97M-V in C-PCM": -39.4}, {"member": "In(OH)₂(H₂O)–PH₂", "ωB97M-V": 0.5, "PBE0-D3(BJ)": 7.4, "r²SCAN-D4": -0.7, "LC-ωPBE-D3(BJ)": -2.8, "CCSD(T)": 1.8, "ωB97M-V in C-PCM": 0.9}], "agreement": {"margin": 4.0, "all methods": {"on_each_member's_sign": {"agree": 1, "disagree": 0, "too_close_to_tell": 1}, "on_each_pair's_order": {"agree": 1, "disagree": 0}}, "PBE0-D3(BJ) against ωB97M-V": {"on_each_member's_sign": {"agree": 1, "disagree": 0, "too_close_to_tell": 1}, "on_each_pair's_order": {"agree": 1, "disagree": 0}, "mean_difference": 6.55, "mean_absolute_difference_as_percent_of_the_mean_size": 38.5, "mean_absolute_difference_in_changes_between_members_as_percent_of_their_mean_size": 2.1}, "r²SCAN-D4 against ωB97M-V": {"on_each_member's_sign": {"agree": 1, "disagree": 0, "too_close_to_tell": 1}, "on_each_pair's_order": {"agree": 1, "disagree": 0}, "mean_difference": -1.75, "mean_absolute_difference_as_percent_of_the_mean_size": 10.3, "mean_absolute_difference_in_changes_between_members_as_percent_of_their_mean_size": 3.2}, "LC-ωPBE-D3(BJ) against ωB97M-V": {"on_each_member's_sign": {"agree": 1, "disagree": 0, "too_close_to_tell": 1}, "on_each_pair's_order": {"agree": 1, "disagree": 0}, "mean_difference": -1.3, "mean_absolute_difference_as_percent_of_the_mean_size": 11.8, "mean_absolute_difference_in_changes_between_members_as_percent_of_their_mean_size": 11.8}, "CCSD(T) against ωB97M-V": {"on_each_member's_sign": {"agree": 1, "disagree": 0, "too_close_to_tell": 1}, "on_each_pair's_order": {"agree": 1, "disagree": 0}, "mean_difference": 2.9, "mean_absolute_difference_as_percent_of_the_mean_size": 17.1, "mean_absolute_difference_in_changes_between_members_as_percent_of_their_mean_size": 9.4}, "ωB97M-V in C-PCM against ωB97M-V": {"on_each_member's_sign": {"agree": 1, "disagree": 0, "too_close_to_tell": 1}, "on_each_pair's_order": {"agree": 1, "disagree": 0}, "mean_difference": -2.75, "mean_absolute_difference_as_percent_of_the_mean_size": 18.5, "mean_absolute_difference_in_changes_between_members_as_percent_of_their_mean_size": 18.5}}}]}